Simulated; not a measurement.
{"formula": "Ag2MnF6", "space_group": "P-3", "property": "magnetic ground state among collinear orders", "method": {"name": "r²SCAN+U (U = 1.7 eV on Mn)", "program": "dft", "known_error": "On oxides and halides with a U in our tests, it told rightly whether a magnet has a net moment or is an antiferromagnet in 158 of 184, missed measured ordered moments by 0.3 μB on average, and gave an order to 10 of 11 that really have none. Its competing phases and elements may have used one too. Put on one zero, their energies agreed within 0.13 meV per atom in nine of ten, but about one magnetic run in fifty ended in another state."}, "notes": ["The moments are spins alone, and a site's is that within a sphere whose radius is about 0.4 of its atom's shortest bond.", "In our tests on five chlorides and bromides, the gap in r²SCAN with a U was up to 1.5 eV too narrow. We have tested no fluoride, whose gap may be several eV too narrow."], "caution": "Some of these results are doubtful; see the notes after them.", "structure": {"cell": {"a": 5.402, "c": 4.648}, "sites": [["Ag", "2d", "1/3", "2/3", 0.3966], ["Mn", "1a", 0, 0, 0], ["F", "6g", 0.0691, 0.306, 0.7771]], "relaxed_in": "r²SCAN+U (U = 1.7 eV on Mn)", "starting_structure": "a calculated one, made by putting other elements into a structure from the Materials Project or the Crystallography Open Database and relaxing it with the learned potential PET-OMat"}, "values": {"magnetic_order": "ferromagnetic", "kind_of_order_is_decided_in_this_method": false, "net_moment_μB_per_formula_unit": 3.0, "magnetisation_T": 0.3, "site_moments_μB": {"Mn": 2.59}, "list_of_orders_from_another_structure_or_filling": [{"order": "parallel spins", "energy_meV_per_magnetic_atom": 0}, {"order": "spins opposed in none of the Mn–Mn pairs at 4.65 Å and 2/3 at 5.40 Å", "energy_meV_per_magnetic_atom": 0.2}, {"order": "spins opposed in all of the Mn–Mn pairs at 4.65 Å and none at 5.40 Å", "energy_meV_per_magnetic_atom": 1.0}, {"order": "spins opposed in all of the Mn–Mn pairs at 4.65 Å and 2/3 at 5.40 Å", "energy_meV_per_magnetic_atom": 3.3}]}, "ground_state": {"method": "r²SCAN+U", "program": "dft", "energy_above_hull_meV_per_atom": 0}, "notes_on_the_results": {"notes": ["Opposed spins lay about as low or lower in the rougher runs, and that order may not have been relaxed in the structure by which parallel spins then gained, so the kind of order isn't decided.", "By their coarse meshes of k-points, the list's energies can be several meV off.", "The runs in the list of orders had another structure, spin state or filling of the orbitals than the ground state, so their energies don't measure the coupling of its spins.", "The crystal's relaxation began in space group C2/m with 9 atoms in the primitive cell, and didn't keep that symmetry, though it ended within 0.03 Å of some that it had lacked.", "This is the lowest state found from 11 collinear starts. The list's distances and energies, per Mn, are from rougher runs with fewer k-points, on one structure from earlier in the search, far from the final one. With the two compared states relaxed and with the full k-points, the best other state lies 0.6 meV per Mn higher.", "Parallel spins gain 25 meV per Mn by a distortion that changes the crystal's symmetry, to which an opposed order led, and the comparison allows for that."]}}